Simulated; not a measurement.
{"formula": "C16H19BrN2O2", "space_group": "P2_1", "property": "relaxed structure and formation energy", "method": {"name": "r²SCAN+rVV10", "program": "dft", "known_error": "On molecular and organic crystals with hydrogen in our tests, none with a Hubbard U, it put 14 formation energies 0.1 eV per atom below their measured enthalpies, and made volumes 5% too small, on average. Its competing phases and elements may have used any of our builds. Put on one zero, their energies agreed within 0.13 meV per atom in nine of ten, but about one magnetic run in fifty ended in another state."}, "notes": ["The hull is built from a list of measured and predicted phases of these elements, in the same method. Most of those were relaxed by a learned potential and then loosely by DFT, which in a few left the potential's cell as it was.", "The formation energy leaves out zero-point energy, which matters with so much hydrogen.", "The cohesive energy is relative to free atoms, and not to free molecules.", "An organic compound can lie far above the hull and still keep, since its bonds change only over high barriers.", "The groups are judged by their atoms' distances, and leave out bonds to metals.", "A label such as C1 counts that element's sites, in the structure's order.", "The formation energy is relative to graphite, H₂ molecules, O₂ molecules, N₂ molecules and solid Br₂.", "Our list of phases has no other structure of this formula, so none was compared.", "In a crystal of molecules, the gap in r²SCAN+rVV10 was typically 35 to 45% narrower than by G₀W₀ in our tests."], "values": {"formation_energy_eV_per_atom": -0.154, "energy_above_hull_meV_per_atom": 199, "cohesive_energy_eV_per_atom": 4.77, "band_gap_eV": 3.22, "gap_is_direct": false, "least_direct_gap_eV": 3.31, "density_g_per_cm3": 1.63, "volume_Å3_per_atom": 8.95, "magnetic_order": "none", "covalent_groups_of_non_metals_per_formula_unit": {"C16H19BrN2O2": 1}, "dimensions_of_bonding": 0, "is_polar": true, "nearest_neighbours_Å": {"C–H": 1.08, "C–O": 1.23, "C–N": 1.34, "C–C": 1.39, "C–Br": 1.9}, "neighbours": {"C1, C6, C7 and C12": "1 H at 1.08 to 1.09 Å and 2 C at 1.39 to 1.40 Å (C–C–C 119 to 121°)", "C2 and C10": "3 H at 1.09 Å and 1 C at 1.52 Å", "C3 and C15": "1 O at 1.23 Å, 1 N at 1.34 to 1.35 Å (O–C–N 125 to 126°) and 1 C at 1.52 Å", "C4": "2 C at 1.39 Å (121° apart) and 1 Br at 1.90 Å", "C5, C13, C14 and C16": "2 H at 1.09 to 1.10 Å (107 to 108° apart) and 2 C at 1.50 to 1.55 Å (C–C–C 106 to 114°)", "C8": "1 N at 1.48 Å and 3 C (2 at 1.52 and 1 at 1.55 Å)", "C9": "1 H at 1.09 Å, 1 N at 1.46 Å and 2 C at 1.52 and 1.54 Å", "C11": "3 C (2 at 1.40 and 1 at 1.50 Å)", "H1, H2, H3, H4, H5, H6, H7, H8, H9, H10, H11, H12, H13, H14, H15, H16, H17, H18 and H19": "1 C at 1.08 to 1.10 Å", "O1 and O2": "1 C at 1.23 Å", "N1 and N2": "2 C at 1.34 to 1.48 Å and 1 N at 1.39 Å", "Br": "1 C at 1.90 Å"}, "lowest_mixture_of_other_formulas": [{"formula": "C", "share_of_atoms": 0.35}, {"formula": "CH4", "space_group": "I-43m", "share_of_atoms": 0.25, "formation_energy_eV_per_atom": -0.258, "structure_is_from": "the Materials Project"}, {"formula": "NH3·H2O", "space_group": "Pbca", "share_of_atoms": 0.175, "formation_energy_eV_per_atom": -0.675}, {"formula": "NH4Br", "space_group": "P-43m", "share_of_atoms": 0.15, "formation_energy_eV_per_atom": -0.6, "structure_is_from": "the Materials Project"}, {"formula": "H2O", "space_group": "R-3", "share_of_atoms": 0.075, "formation_energy_eV_per_atom": -1.067, "structure_is_from": "the Materials Project"}], "energy_above_that_mixture_meV_per_atom": 199}, "structure": {"cell": {"a": 5.931, "b": 8.648, "c": 14.135, "beta": 99.05}, "sites": [["C", "2a", 0.0143, 0, 0.0405], ["C", "2a", -0.0125, 0.9111, 0.5047], ["C", "2a", 0.0359, 0.5624, 0.2939], ["C", "2a", 0.0133, 0.5894, 0.8805], ["C", "2a", 0.0015, 0.213, 0.7619], ["C", "2a", 0.1597, 0.4983, 0.0383], ["C", "2a", 0.2118, 0.6734, 0.878], ["C", "2a", 0.1962, 0.9474, 0.5784], ["C", "2a", 0.2394, 0.2714, 0.7487], ["C", "2a", 0.3024, 0.8, 0.6248], ["C", "2a", 0.36, 0.5834, 0.0386], ["C", "2a", 0.384, 0.6688, 0.9569], ["C", "2a", 0.3739, 0.0476, 0.5371], ["C", "2a", 0.421, 0.2548, 0.8373], ["C", "2a", 0.4303, 0.1827, 0.605], ["C", "2a", 0.4576, 0.0888, 0.8744], ["H", "2a", -0.0143, 0.1952, 0.8369], ["H", "2a", 0.0436, 0.8411, 0.4485], ["H", "2a", 0.092, 0.5168, 0.527], ["H", "2a", 0.1381, 0.3471, 0.4622], ["H", "2a", 0.1341, 0.7913, 0.2697], ["H", "2a", 0.1689, 0.9334, 0.0398], ["H", "2a", 0.1387, 0.4307, 0.1012], ["H", "2a", 0.1757, 0.7357, 0.6573], ["H", "2a", 0.2319, 0.7415, 0.8157], ["H", "2a", 0.2355, 0.3916, 0.7242], ["H", "2a", 0.3059, 0.0917, 0.4657], ["H", "2a", 0.2975, 0.0427, 0.8926], ["H", "2a", 0.3594, 0.7288, 0.5694], ["H", "2a", 0.3707, 0.33, 0.8927], ["H", "2a", 0.4498, 0.8275, 0.6786], ["H", "2a", 0.4183, 0.8002, 0.1797], ["H", "2a", 0.4724, 0.4825, 0.4692], ["H", "2a", 0.5394, 0.7341, 0.9544], ["H", "2a", 0.4913, 0.5157, 0.1817], ["O", "2a", 0.192, 0.4695, 0.2933], ["O", "2a", 0.4266, 0.7846, 0.3979], ["N", "2a", 0.135, 0.051, 0.6539], ["N", "2a", 0.2893, 0.1731, 0.6703], ["Br", "2a", 0.2237, 0.0991, 0.2268]], "relaxed_in": "r²SCAN+rVV10", "before_relaxation": {"source": "a measured one from the Crystallography Open Database", "space_group": "P2_1", "cell": {"a": 6.137, "b": 8.934, "c": 14.27, "beta": 99.98}, "sites": [["C", "2a", 0.0019, 0, 0.0402], ["C", "2a", 0.0058, 0.918, 0.5084], ["C", "2a", 0.013, 0.5574, 0.2917], ["C", "2a", 0.0127, 0.5888, 0.8816], ["C", "2a", 0.0182, 0.2047, 0.7609], ["C", "2a", 0.1681, 0.5018, 0.0371], ["C", "2a", 0.1979, 0.672, 0.8799], ["C", "2a", 0.2063, 0.9475, 0.5818], ["C", "2a", 0.2473, 0.2629, 0.7481], ["C", "2a", 0.3078, 0.8048, 0.6249], ["C", "2a", 0.3546, 0.5894, 0.0378], ["C", "2a", 0.3678, 0.6716, 0.9577], ["C", "2a", 0.3761, 0.0453, 0.5428], ["C", "2a", 0.426, 0.2516, 0.8365], ["C", "2a", 0.428, 0.1781, 0.606], ["C", "2a", 0.465, 0.0949, 0.8758], ["H", "2a", 0.0125, 0.1903, 0.8278], ["H", "2a", 0.0488, 0.8679, 0.4549], ["H", "2a", 0.0647, 0.5111, 0.5121], ["H", "2a", 0.0954, 0.3559, 0.4648], ["H", "2a", 0.0965, 0.775, 0.2655], ["H", "2a", 0.1252, 0.9396, 0.0397], ["H", "2a", 0.1572, 0.443, 0.0899], ["H", "2a", 0.1997, 0.7498, 0.6521], ["H", "2a", 0.2103, 0.729, 0.8266], ["H", "2a", 0.234, 0.3673, 0.7266], ["H", "2a", 0.3162, 0.0775, 0.4786], ["H", "2a", 0.3288, 0.0571, 0.8927], ["H", "2a", 0.3569, 0.7455, 0.5764], ["H", "2a", 0.3851, 0.3155, 0.8856], ["H", "2a", 0.4317, 0.828, 0.6736], ["H", "2a", 0.4364, 0.7896, 0.1789], ["H", "2a", 0.4902, 0.4882, 0.459], ["H", "2a", 0.4938, 0.7283, 0.9556], ["H", "2a", 0.4951, 0.5302, 0.1731], ["O", "2a", 0.1566, 0.4649, 0.289], ["O", "2a", 0.4383, 0.778, 0.3976], ["N", "2a", 0.1515, 0.0463, 0.6574], ["N", "2a", 0.2931, 0.1685, 0.6706], ["Br", "2a", 0.2175, 0.0891, 0.2247]]}}, "measured": ["Measured at an unlisted temperature: a = 6.137 Å, b = 8.934 Å, c = 14.270 Å and β = 99.98° (Chem.Commun., 2014; COD 7115542). The relaxed volume is 7.1% smaller. In the measured cell, the relaxed fractional coordinates put every atom but H within 0.22 Å of its measured place, and every H within 0.29 Å. A measured place of H is often rough, above all where it was found with X-rays, which hardly see H and put it too near the atom that it is bonded to."], "notes_on_the_results": {"notes": ["DFT reaches this structure both by itself and after a learned potential has taken the relaxation's first steps. No distortion of lower symmetry was looked for, except any that an order of spins or orbitals brings, so the crystal may be unstable against one.", "Its volume ends 7% smaller than in the measured structure from which it began. The calculation leaves out thermal and zero-point expansion.", "The strongest bonds, judged by their lengths, form separate C₁₆H₁₉O₂N₂Br groups, and the shortest contact between those is H–H at 2.21 Å. Between atoms other than H it is C–O at 3.06 Å.", "No moments survive from a start with parallel spins.", "The band gap is indirect, from the zone-boundary point k = (0, 0, 0.5) to the zone-boundary point k = (0.5, 0, 0). The least direct gap lies at the zone-boundary point k = (0.5, 0, 0). Here k is in the reciprocal axes of the conventional cell."]}, "run_times": {"relaxation_and_ground_state": ["The learned potential PET-MAD, first guess at the structure, which DFT may not use (80 atoms): 83 s on 4 vCPUs (AMD EPYC).", "r²SCAN+rVV10 single point, 2 runs (80 atoms, 16 k-points, spin-polarised): 33 to 39 s each on 16 vCPUs (Intel Xeon).", "r²SCAN+rVV10 relaxation, 4 runs (80 atoms): from 22 s (12 k-points, 6 steps) to 56 s (12 k-points, 9 steps) on 16 vCPUs, summing to 2.7 min.", "r²SCAN+rVV10 single point with band energies, 3 runs (80 atoms, 16 k-points): from 16 s (bands at 20 k-points) to 73 s (bands at 63 k-points) on 16 vCPUs, summing to 1.9 min.", "Together these used 98 vCPU-minutes."]}}